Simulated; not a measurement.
{"formula": "NiCu5Al2", "space_group": "Pbam", "property": "plasma frequency and Fermi velocity", "method": {"name": "r²SCAN", "program": "The DFT code and BoltzTraP2 26.3.1", "known_error": "In our tests on 28 metals, its plasma frequencies missed the measured ones by 13% in the median and were mostly too high, most of all in the magnets Fe and FeSn, at 1.7 and 2.6 times the measured."}, "notes": ["BoltzTraP2 interpolated the bands from 8990 irreducible k-points. The sums over the Fermi surface are at 300 K, without spin–orbit coupling. The plasma frequency is Drude's, unscreened. All electrons are taken to have one mean free path λ, which isn't calculated. Correlations that make electrons heavier are left out."], "values": {"plasma_frequency_eV": 6.64, "rms_fermi_velocity_1e5_m_per_s": 7.26, "resistivity_times_mean_free_path_1e-16_ohm_m2": 8.57, "lowest_plasma_frequency_eV": 6.28, "highest_plasma_frequency_eV": 6.96, "resistivity_times_mean_free_path_along_best_axis_1e-16_ohm_m2": 8.13, "resistivity_times_mean_free_path_along_worst_axis_1e-16_ohm_m2": 9.06}, "structure": {"cell": {"a": 5.122, "b": 10.258, "c": 3.61}, "sites": [["Ni", "2a", 0, 0, 0], ["Cu", "2c", 0, 0.5, 0], ["Cu", "4g", 0.0148, 0.2509, 0], ["Cu", "4h", 0.2386, 0.6278, 0.5], ["Al", "4h", 0.2311, 0.8805, 0.5]], "relaxed_in": "r²SCAN", "starting_structure": "a calculated one from the Alexandria database"}, "ground_state": {"method": "r²SCAN", "program": "dft", "energy_above_hull_meV_per_atom": 37, "magnetic_order": "none"}, "notes_on_the_results": {"notes": ["The plasma frequency is 6.96 eV along c, 6.65 along b and 6.28 along a, with a root mean square of 6.64. On their own k-mesh, these sums have 0.38 states per eV and atom at the Fermi level.", "The resistivity times λ is 8.13 × 10⁻¹⁶ Ω m² along c, 8.59 along b and 9.06 along a, with a harmonic mean of 8.57."]}, "run_times": {"this_property": ["r²SCAN single point with band energies, 31 runs (16 atoms, 240 k-points): from 12 s (bands at 88 k-points) to 1.8 min (bands at 599 k-points) on 16 vCPUs, summing to 14 min.", "BoltzTraP2, band interpolation and Boltzmann transport, 4 runs (16 atoms, 8 bands): from 10 s (198 irreducible k-points) to 16 s (1,235 irreducible k-points) on 4 vCPUs (AMD EPYC), summing to 47 s.", "BoltzTraP2, band interpolation and Boltzmann transport, 2 runs (16 atoms, 8 bands): 43 s (3,367 irreducible k-points) and 6.2 min (8,990 irreducible k-points) on 32 vCPUs (Intel Xeon).", "Together these used 7.6 vCPU-hours."]}}